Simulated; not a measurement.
{"formula": "K3TlCr2O8", "space_group": "P-3m1", "property": "band gap", "method": {"name": "HSE06, without phonons or spin–orbit coupling, but for the values that name the coupling", "program": "dft", "known_error": "We have no test on chromates, and in our tests on 35 oxides of other early transition metals with wide gaps, HSE06 lay 1.0 eV above the measured edge of absorption on average."}, "notes": ["The chromate ion also absorbs light below this gap, by an excitation within the ion, so the gap is no edge of absorption.", "HSE06's band edges were sought on its k-mesh, at points where the ground state's bands lie at or near their edges, and where its own levels pointed to a narrower gap. So a place that symmetry doesn't fix is usually taken from those bands, and is only rough.", "The change that spin–orbit coupling makes to the gap is from HSE06 made self-consistent with it.", "Coordinates of k are in the reciprocal axes of the conventional cell."], "values": {"band_gap_eV": 3.49, "gap_type": "indirect", "valence_top_at": "K", "conduction_bottom_at": "L", "least_direct_gap_eV": 3.6, "least_direct_gap_at": "near k = (0.22, 0.39, 0.47)", "band_gap_with_spin_orbit_eV": 3.45, "least_direct_gap_with_spin_orbit_eV": 3.51}, "structure": {"cell": {"a": 5.933, "c": 8.213}, "sites": [["K", "1a", 0, 0, 0], ["K", "2d", "1/3", "2/3", 0.3072], ["Tl", "1b", 0, 0, 0.5], ["Cr", "2d", "1/3", "2/3", 0.8003], ["O", "2d", "1/3", "2/3", 0.9976], ["O", "6i", 0.1824, 0.8176, 0.7316]], "relaxed_in": "r²SCAN", "starting_structure": "a calculated one from the Alexandria database"}, "ground_state": {"method": "r²SCAN", "program": "dft", "energy_above_hull_meV_per_atom": 44, "band_gap_eV": 2.64, "band_gap_with_spin_orbit_eV": 2.61, "magnetic_order": "none"}, "run_times": {"this_property": ["HSE06 single point with band energies, 2 runs (14 atoms): 15 s (36 k-points, bands at 4 k-points) and 17 s (18 k-points, bands at 2 k-points) on 16 vCPUs (Intel Xeon).", "HSE06+SOC single point with band energies (14 atoms, 18 k-points, bands at 2 k-points): 71 s on 16 vCPUs (Intel Xeon).", "Together these used 27 vCPU-minutes."]}}